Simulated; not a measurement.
{"formula": "K2TiO3", "space_group": "Cmcm", "property": "electronic permittivity and Born charges", "method": {"name": "HSE06 perturbation theory, with the ions held, on the structure from r²SCAN", "program": "dft", "known_error": "In our tests of HSE06 on 19 crystals without moments, the electronic permittivity was typically 2% from the measured one, and at worst 35% too low."}, "notes": ["The indices and the reflectance, at normal incidence, hold well below the gap and above the vibrations, and the polarisability is by Clausius and Mossotti's relation. A single permittivity is a mean over directions, and the single index and the reflectance follow from the mean electronic permittivity. The principal indices are listed lowest first, and the birefringence is their spread.", "Tensors have x along a and y in the plane of a and b, and a Born tensor is that of the atom at its site's listed position, with a row for each direction of the field. An element's sites are numbered in the structure's order.", "The structure's stability wasn't tested in HSE06.", "The remaining notes are on the crystal's structure and ground state.", "In a wide-gap oxide of Ti, V, Nb, Ta, Mo or W, the gap in r²SCAN is typically 0 to 15% below the measured edge of absorption, by our tests."], "values": {"electronic_permittivity": 2.99, "refractive_index": 1.73, "principal_refractive_indices": [1.652, 1.719, 1.811], "birefringence": 0.159, "reflectance_below_the_gap": 0.071, "electronic_polarisability_Å3_per_formula_unit": 9.03, "electronic_permittivity_tensor": [[2.73, 0, 0], [0, 2.95, 0], [0, 0, 3.28]], "born_charges_e": [{"site": "K", "mean": 1.22, "tensor": [[1.27, -0.2, 0], [-0.12, 1.28, 0], [0, 0, 1.1]]}, {"site": "Ti", "mean": 3.63, "tensor": [[2.54, 0, 0], [0, 3.16, 0], [0, 0, 5.18]]}, {"site": "O1", "mean": -1.89, "tensor": [[-1.17, 0, 0], [0, -3.26, 0], [0, 0, -1.24]]}, {"site": "O2", "mean": -2.09, "tensor": [[-1.96, 0, 0], [0, -1.24, -0.52], [0, -0.84, -3.07]]}]}, "structure": {"cell": {"a": 10.029, "b": 6.955, "c": 5.446}, "sites": [["K", "8g", 0.1624, 0.1482, 0.25], ["Ti", "4c", 0, 0.5852, 0.25], ["O", "4c", 0, 0.8379, 0.25], ["O", "8e", 0.3737, 0, 0]], "relaxed_in": "r²SCAN", "starting_structure": "a calculated one from the Materials Project"}, "ground_state": {"method": "r²SCAN", "program": "dft", "energy_above_hull_meV_per_atom": 0, "magnetic_order": "none"}, "run_times": {"this_property": ["HSE06 single point (12 atoms, 16 k-points): 10 s on 16 vCPUs (AMD EPYC).", "HSE06 DFPT permittivity and Born charges with their ground state (12 atoms, 16 k-points, further k-points of its own for the field's response): 62 s on 16 vCPUs (Intel Xeon).", "Together these used 19 vCPU-minutes."]}}